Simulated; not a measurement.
{"formula": "Nb4Sn2CN", "space_group": "P-3m1", "property": "electric field gradients and quadrupole couplings", "method": {"name": "r²SCAN", "program": "dft", "known_error": "In our tests on 74 crystals, 83 quadrupole couplings of various elements lay typically 10% from the measured ones, and within 25% four times in five, though small ones can be far off."}, "notes": ["The gradients are for atoms at rest. Vzz is the tensor's principal value of largest size. A coupling is the size of eQVzz/h, for the isotope's tabulated quadrupole moment Q (Stone, IAEA, INDC(NDS)-0833, 2021). A site's number counts its element's sites in the structure's order.", "Spin–orbit coupling is left out, which can move the gradients at and beside Sn. In our tests it moved some heavy elements' by next to nothing, and Bi's in Bi₂Se₃ by over half."], "caution": "Some of these results are doubtful; see the notes after them.", "values": {"sites": {"Nb1": {"Vzz_1e21_V_per_m2": 1.49, "asymmetry": 0.0, "Vzz_axis": "along c", "isotope": "93Nb", "quadrupole_coupling_size_MHz": 11.5, "highest_NQR_line_MHz": 1.92}, "Nb2": {"Vzz_1e21_V_per_m2": 0.07, "asymmetry": 0.0, "Vzz_axis": "along c", "isotope": "93Nb", "quadrupole_coupling_size_MHz": 0.521, "highest_NQR_line_MHz": 0.087}, "Sn": {"Vzz_1e21_V_per_m2": -25.3, "asymmetry": 0.0}, "C": {"Vzz_1e21_V_per_m2": 0.1, "asymmetry": 0.0}, "N": {"Vzz_1e21_V_per_m2": -0.02}}}, "structure": {"cell": {"a": 3.273, "c": 13.62}, "sites": [["Nb", "2d", "1/3", "2/3", 0.0833], ["Nb", "2d", "1/3", "2/3", 0.4209], ["Sn", "2d", "1/3", "2/3", 0.7476], ["C", "1a", 0, 0, 0], ["N", "1b", 0, 0, 0.5]], "relaxed_in": "r²SCAN", "starting_structure": "a calculated one from the Open Quantum Materials Database"}, "ground_state": {"method": "r²SCAN", "program": "dft", "energy_above_hull_meV_per_atom": 76, "magnetic_order": "none"}, "notes_on_the_results": {"notes": ["At Nb2, a coarser mesh of k-points changes the gradient by 36%.", "By Löwdin's projections, Nb1's d orbitals hold 4.21 electrons, and dxy + dx²−y² − (dxz + dyz)/2 − dz² is −0.07, with z along the axis of Vzz; Nb2's d orbitals hold 4.22 electrons, and dxy + dx²−y² − (dxz + dyz)/2 − dz² is −0.18, with z along the axis of Vzz. These counts move charge from anions to cations, so they compare only between sites with like neighbours, and to about 0.03 electron. A positive imbalance makes Vzz more positive, but uneven p orbitals, which aren't counted, often outweigh it.", "At Sn, C and N, a coarser mesh of k-points may change the gradient by up to a quarter, or by 0.04 × 10²¹ V/m² where it is small.", "At N the asymmetry comes out as 0.00, and 14N's coupling and highest NQR line as 0.0098 and 0.0073 MHz. Only Vzz is given as a value, and it shows only that the gradient is near zero, since in a metal so small a one may be mostly the k-mesh's noise."]}, "run_times": {"this_property": ["r²SCAN single point with electric field gradients, 2 runs (8 atoms): 7 s (1,805 k-points) and 11 s (3,528 k-points) on 16 vCPUs.", "r²SCAN single point (8 atoms, 900 k-points): 11 s on 4 vCPUs (AMD EPYC).", "Together these used 5.5 vCPU-minutes."]}}